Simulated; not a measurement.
{"formula": "FeCr2O8(NO2)", "space_group": "C2/m", "property": "band gap and magnetic moments under pressure", "method": {"name": "r²SCAN+U+rVV10 (U = 2.5 eV on Fe and 1 eV on Cr), from cells of slightly less and more volume with the shape and atoms relaxed, at 0 K", "program": "dft", "known_error": "In our tests of r²SCAN on nine mostly stiff crystals without moments, the gap's dE/d ln V was on average 1.0 eV from the measured one and its dE/dP 7 meV per GPa, though a soft crystal's error per GPa can be many times that, and those tests say nothing of a magnet's slopes."}, "notes": ["Its molecules, chains or layers are only weakly bound to one another, so the modulus, and any slope per GPa, is rough.", "The remaining notes are on the crystal's structure and ground state.", "In our tests on oxides, the gap in r²SCAN with a U missed measured ones by 0.5 eV on average, and was about as often too wide as too narrow.", "r²SCAN+U+rVV10 can choose the wrong magnetic order, or give one to a crystal that really has none."], "caution": "Some of these results are doubtful; see the notes after them.", "structure": {"cell": {"a": 8.475, "b": 5.535, "c": 7.637, "beta": 104.39}, "sites": [["Fe", "2a", 0, 0, 0], ["Cr", "4i", 0.4046, 0, 0.2003], ["N", "2c", 0, 0, 0.5], ["O", "4i", 0.1343, 0, 0.5611], ["O", "4i", 0.2415, 0, 0.0313], ["O", "4i", 0.3497, 0, 0.3843], ["O", "8j", -0.0145, 0.2513, 0.8085]], "relaxed_in": "r²SCAN+U+rVV10 (U = 2.5 eV on Fe and 1 eV on Cr)", "starting_structure": "a calculated one from the Alexandria database"}, "values": {"gap_slope_with_pressure_meV_per_GPa": 74.3, "gap_slope_with_log_volume_eV": -1.84, "least_direct_gap_slope_with_log_volume_eV": null, "log_moment_slope_with_log_volume": 0.01, "hydrostatic_bulk_modulus_GPa": 24.8}, "ground_state": {"method": "r²SCAN+U+rVV10", "program": "dft", "energy_above_hull_meV_per_atom": 65, "band_gap_eV": 2.11, "magnetic_order": "antiferromagnetic"}, "notes_on_the_results": {"notes": ["With 2% less and more volume (steps of 0.02 in ln V), and the shape and atoms relaxed, in the same magnetic order, the pressure changes by +0.54 and −0.46 GPa, which is a bulk modulus of 24.8 GPa. Each 1% of volume changes a by 0.41%, b by 0.00% and c by 0.49%, and the angles too.", "The r²SCAN+U+rVV10 gap changes by +36 meV when squeezed and by −38 meV when stretched, so dE/d ln V is −1.84 eV and dE/dP is 74.3 meV per GPa.", "The least direct gap changes by +34 meV when squeezed and by −47 meV when stretched. Those make no single slope. The squeezed side alone gives a dE/d ln V of −1.69 eV and the stretched side −2.34, and neither counts as a result.", "The integral of the spin density's size, which is 0.35 μB per atom, changes by −0.02% when squeezed and by +0.02% when stretched, so d ln m/d ln V is 0.01.", "In this method a strain lowers the structure's energy, so it is mechanically unstable, and these results are for it with its symmetry kept."]}, "run_times": {"this_property": ["r²SCAN+U+rVV10 relaxation in a fixed cell, 7 runs (28 atoms, 135 k-points, spin-polarised): from 39 s (3 steps) to 81 s (6 steps) on 16 vCPUs (Intel Xeon), summing to 6.9 min.", "r²SCAN+U+rVV10 single point with band energies, 3 runs (28 atoms, 135 k-points, bands at 52 k-points, spin-polarised): 36 to 46 s each on 16 vCPUs (Intel Xeon), summing to 2.0 min.", "Together these used 2.4 vCPU-hours."]}}